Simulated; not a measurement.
{"molecule": "MoCl2Br3", "what": "The cross section and rate for the ionisation of tribromodichloromolybdenum by electrons, with its polarisability, in the gas", "formula": "Br3Cl2Mo", "about": "Each species is calculated as one molecule in vacuum, in its lowest form found. Molecules are chosen to fill series, and some have never been made.", "series": ["The ions of MCl2Br3, in the gas", "The ions of MoClₙBr3, in the gas", "The ions of MoCl₅₋ₙBrₙ, in the gas", "The ions of MoCl2Brₙ, in the gas"], "method": {"structure": "The lowest form found of the neutral, a doublet, from starts that the learned potential OrbMol-v2 proposed. It was relaxed in ωB97X-D3(BJ), in PySCF.", "cross_section": "The binary-encounter-Bethe (BEB) model of Kim and Rudd (Phys. Rev. A 50, 3954), a formula with no fitted constant, on the binding and kinetic energies of Hartree–Fock orbitals from PySCF 2.15.1. Those are in def2-TZVP. The level with the largest share (48%) of the orbital that ωB97X-D3(BJ)'s ion lacks is moved to ωB97M-V's vertical ionisation energy, as is any that lies above that, and the others keep Hartree–Fock's energies, which are often too deep. The rates depend strongly on those levels, so they're rougher than the peak. It's the total over all the ions that a collision gives, but leaves out excitation followed by autoionisation. Orbitals of like energies are listed together. Atoms beyond Ne have that basis uncontracted, and SBKJC core potentials, after Huo and Kim (Chem. Phys. Lett. 319, 576). Ionisation from those cores is left out.", "on_G₀W₀'s_levels": "The same sum, on ωB97X-D3(BJ)'s orbitals in that basis, with their binding energies from PySCF's G₀W₀ (density-fitted, by analytic continuation), and with no level moved. Each estimates a band of the photoelectron spectrum, without spin–orbit coupling, though beyond about 20 eV a real band often breaks up into satellites. Levels that DFT puts deeper than 40 eV only keep DFT's energies, and are marked so. A level's make-up is Löwdin's, in the free atoms' orbitals. Each spin has levels of its own, which only roughly stand for the ion's multiplets.", "dipole_and_polarisability": "ωB97M-V without its VV10 term, in PySCF, with all electrons in x2c-TZVPPall and diffuse functions. The polarisability is the electronic part alone, from the dipole in small static fields."}, "checks_against_measurements": ["On 1 measured peak cross section of a transition metal's compound, BEB on Hartree–Fock's levels is off by 0.30 Å² (2.0%), but that is too few to judge. BEB on G₀W₀'s levels is off by 9.7%.", "The rates, and the cross sections away from the peak, aren't checked.", "On 23 measured first photoelectron bands of transition metals' compounds (mostly closed shells), G₀W₀ is off by a mean of 0.25 eV (2.6%) and at most 0.7 eV, which passes the limit of 5% that was set beforehand. Their deeper levels aren't checked.", "On 16 measured polarisabilities (of hydrides, halides, three metallocenes and OsO4), ωB97M-V is off by a mean of 0.31 Å³ (3.6%), which passes the limit of 6% that was set beforehand, as do its trends. It had no case like this one, so this counts as unchecked."], "doubts": ["Some of these results are doubtful; see the notes after them."], "vertical_ionisation_energy_eV": {"ωB97M-V": 9.33, "PBE0-D3(BJ)": 8.97, "r²SCAN-D4": 8.62, "B2GP-PLYP-D3(BJ)": 8.55, "CCSD(T)": 8.91}, "Hartree–Fock_orbitals_[binding_eV,kinetic_eV,electrons]": [[10.5, 21.6, 1], [10.8, 21.7, 1], [11.1, 20.6, 1], [11.3, 20.5, 1], [11.5, 20.9, 2], [11.7, 28.8, 1, "moved to the ionisation energy"], [11.8, 22.3, 2], [12.1, 19.5, 1], [12.3, 21.6, 2], [12.3, 29.1, 1], [13.3, 19.2, 2], [13.9, 22.1, 4], [14.5, 19.3, 1], [14.7, 24.2, 2], [15.5, 25.2, 6], [16.6, 30.4, 2], [17.2, 41.4, 1], [28.3, 14.6, 5], [28.7, 14.4, 1], [29.8, 15.2, 2], [31.3, 16.5, 2], [54.0, 50.8, 2], [55.4, 50.6, 1], [57.0, 50.5, 3], [86.4, 33.4, 1], [88.4, 33.1, 1]], "BEB_cross_section_Å²": {"10 eV": 0.0554, "12 eV": 0.588, "15 eV": 3.14, "20 eV": 8.54, "30 eV": 15.3, "50 eV": 20.3, "70 eV": 21.0, "100 eV": 20.1, "200 eV": 15.5, "500 eV": 8.86, "1000 eV": 5.31}, "its_peak": {"eV": 68, "Å²": 21.0}, "BEB_rate_coefficient_for_Maxwellian_electrons_m³_per_s": {"kT = 2 eV": {"value": 4.7e-16, "with_the_methods'_highest_and_lowest_ionisation_energies": [4.7e-16, 5.4e-16]}, "kT = 3 eV": {"value": 4.3e-15, "with_the_methods'_highest_and_lowest_ionisation_energies": [4.3e-15, 4.5e-15]}, "kT = 5 eV": {"value": 2.9e-14, "with_the_methods'_highest_and_lowest_ionisation_energies": [2.9e-14, 3e-14]}, "kT = 10 eV": {"value": 1.5e-13, "with_the_methods'_highest_and_lowest_ionisation_energies": [1.5e-13, 1.6e-13]}}, "on_G₀W₀'s_levels": {"G₀W₀_levels_[binding_eV,kinetic_eV,electrons,make-up]": [[9.3, 43.4, 1, "42% Mo 4d, 42% Br 4p"], [9.8, 22.5, 2, "90% Br 4p"], [10.4, 21.0, 2, "90% Br 4p"], [10.6, 21.0, 2, "84% Br 4p"], [10.9, 22.1, 2, "68% Br 4p, 30% Cl 3p"], [11.2, 20.0, 1, "80% Br 4p"], [11.2, 22.7, 1, "55% Br 4p, 40% Cl 3p"], [11.4, 22.6, 2, "50% Cl 3p, 48% Br 4p"], [12.2, 19.0, 2, "62% Br 4p, 31% Cl 3p"], [12.6, 22.4, 2, "62% Br 4p, 30% Cl 3p"], [12.7, 22.6, 2, "48% Cl 3p, 46% Br 4p"], [13.2, 20.2, 1, "43% Br 4p, 35% Cl 3p"], [13.3, 24.9, 2, "68% Br 4p, 23% Mo 4d"], [13.8, 30.0, 1, "51% Mo 4d, 28% Br 4p"], [14.0, 26.2, 6, "57% Cl 3p, 26% Mo 4d"], [14.9, 31.2, 2, "70% Cl 3p, 22% Mo 4d"], [24.0, 15.0, 5, "87% Br 4s"], [24.3, 15.1, 1, "62% Br 4s, 30% Cl 3s"], [24.9, 14.6, 2, "60% Cl 3s, 25% Br 4s"], [26.2, 16.5, 2, "88% Cl 3s"], [48.4, 50.4, 2, "98% Mo 4p", "DFT's"], [49.6, 50.3, 4, "98% Mo 4p", "DFT's"], [76.5, 33.4, 2, "98% Mo 4s", "DFT's"]], "BEB_cross_section_Å²": {"10 eV": 0.0768, "12 eV": 1.32, "15 eV": 5.11, "20 eV": 11.5, "30 eV": 19.1, "50 eV": 24.3, "70 eV": 24.8, "100 eV": 23.4, "200 eV": 17.7, "500 eV": 10.0, "1000 eV": 5.99}, "its_peak": {"eV": 64, "Å²": 24.8}, "BEB_rate_coefficient_for_Maxwellian_electrons_m³_per_s": {"kT = 2 eV": 7.8e-16, "kT = 3 eV": 6.4e-15, "kT = 5 eV": 4e-14, "kT = 10 eV": 2e-13}, "agreement": "Its first level, at 9.34 eV, is within 1% of ωB97M-V's vertical ionisation energy without its spin–orbit shift. Its peak is 18% above that on Hartree–Fock's levels, and its rate at kT = 3 eV is 51% above theirs."}, "in_ωB97M-V": {"dipole_moment_D": 1.52, "mean_polarisability_Å³": 21.6}, "atoms_in_ωB97X-D3(BJ)_Å": "Mo 0.000 0.000 0.000; Cl -0.442 1.990 0.991; Cl 0.727 0.605 -1.951; Br 0.128 -2.404 -0.137; Br 1.764 -0.186 1.610; Br -2.374 -0.317 0.026", "notes_on_the_results": {"doubts": ["ωB97M-V is 0.42 eV from CCSD(T) for the vertical ionisation energy, so the main value is unsure.", "CCSD(T) is unsure, since its triples move it by 0.60 eV for the vertical ionisation energy."]}, "run_times": ["ωB97X-D3(BJ) relaxations of a neutral species, with its vibrations, and its single points in four functionals and with spin–orbit coupling, and its ions at that structure, its Hartree–Fock orbitals and its dipole in small fields, in PySCF (6 atoms): 3,999 s on 8 vCPUs (Intel Xeon).", "ωB97X-D3(BJ) single points of a neutral and its cation, with the neutral's Hartree–Fock orbitals and G0W0 levels, in PySCF (6 atoms): 381 s on 8 vCPUs (Intel Xeon)."]}